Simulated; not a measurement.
{"material": "amorphous SiO₂/largely crystalline HfO₂ with an oxide layer of 50% La and 50% Li", "family": "dipole layers between amorphous silica and largely crystalline hafnia", "design": {"dopant": "La", "codopant": "Li", "share": 50}, "added_cations_1e14_per_cm2": {"La": 3.63, "Li": 3.63}, "method": "Learned potentials made this structure. NEP89 quenched the two films, and PET-MAD relaxed them, and then, with every mass set to 25 u, melted the middle of the stack at 5000 K, held it at 3200 K for 4.5 ps, cooled it to 1400 K in 9 ps and then to 100 K, and relaxed it. r²SCAN at 500 eV (PAW, Γ point, dipole correction) then relaxed it for up to 12 steps, towards 0.12 eV/Å. Atoms tagged 0 stayed where the potentials put them, and those tagged 2 moved as one body. The undoped stacks' and crystalline oxides' values were calculated beforehand in the DFT code, with the same PAW files. A threshold shift is the vacuum step of a blank, which is the same stack with a layer of HfO₂, less this stack's.", "check_against_measurements": "This method missed its check: for six elements, differences between mean shifts were 0.32 V off, where 0.25 was allowed and predicting no change gives 0.44. That supports a large change's direction, and not its size. The other quantities are unchecked. No measured shift was compared for Li.", "limits": "There is no silicon channel, gate metal or fixed charge, and the layer was put at the interface by hand. The potentials have no explicit long-range electrostatics. PET-MAD's energies favour large dipoles more than r²SCAN's do, so it probably exaggerates differences between layers. The slab's free faces can set its gap. The melt's height is fixed by an assumed volume for each oxide, which the added thickness mostly repeats.", "note": "This is one small glass. Its step scatters from glass to glass by 0.6 to 1.2 V, depending on the layer, so only the mean of many is a prediction. A state's shares are as the DFT code divides it among the atoms, and another division would give other shares.", "zero_of_the_shifts": "The blank only adds HfO₂ to HfO₂, which should shift nothing, yet its vacuum step lies 0.26 ± 0.05 V from that of the stack with no layer, for an unknown cause. So the zero of these shifts is unsure by about that much, and those from the blank were mostly more negative than the measured ones.", "threshold_shift_of_all_cells_V": {"mean": -0.989, "standard_error": 0.079, "cells": 128, "mean_from_the_stack_with_no_layer": -0.724}, "r2SCAN": {"vacuum_step_hafnia_less_silica_eV": -0.354, "slab_gap_eV": 4.197, "highest_filled_state_shares": {"Si": 0.05, "O": 0.93, "Hf": 0.0, "Li": 0.02, "La": 0.0}, "lowest_empty_state_shares": {"Si": 0.0, "O": 0.39, "Hf": 0.61, "Li": 0.0, "La": 0.0}, "threshold_shift_V": -1.019, "largest_force_left_eV_per_angstrom": 0.106, "dopants": {"La": {"effective_coordination_number": 5.02, "oxygen_bond_angstrom": 2.415, "share_of_its_oxygens_on_Si": 0.6, "share_of_its_oxygens_on_Hf": 0.55}, "Li": {"effective_coordination_number": 2.48, "oxygen_bond_angstrom": 1.901, "share_of_its_oxygens_on_Si": 0.7, "share_of_its_oxygens_on_Hf": 0.5}}, "Si_O_Si_bridges": 41, "oxygens_on_one_Si": 14, "O_O_bonds": 0}, "structure_from_the_learned_potentials": {"cell_angstrom": [10.5, 10.5, 29.0], "elements": "Si Si Si O Si O Si O O O O Si Si Si Si O O Si O Si Si O O Si O Si O O Si O O Si O Si O Si Si O Si Si Si O O O O O O O O Si O O O O Si O O O O O O O O O O O O O O O O O O Hf Hf O O O O O O O O O Hf O O O O O O O O Hf O O O Hf O Hf O O Hf O Hf Hf Hf O O O Hf O O Hf Hf O O Hf O O Hf Hf O O O Hf Hf O O Hf Hf O Hf O O O O Hf Hf O O Hf O O Li O Li O O La La La O O O O Li O La Li", "tags": "1011110001110111010111011010011010000100011100000101010010010000010101112111121121112221222121112212112211222222221122221121211112112121121212211111111111111111", "positions_angstrom": [[2.62, 5.764, 13.014], [4.583, 10.281, 6.406], [4.44, 6.26, 10.723], [0.589, 0.407, 11.574], [6.748, 9.252, 14.982], [8.419, 3.86, 10.35], [7.96, 3.932, 8.792], [3.571, 0.845, 5.648], [2.392, 4.998, 7.91], [0.959, 2.814, 10.387], [5.718, 7.017, 9.965], [0.655, 6.843, 14.999], [2.43, 1.911, 6.165], [1.629, 1.611, 11.158], [5.018, 3.251, 10.602], [2.818, 0.927, 10.159], [4.439, 0.126, 8.009], [3.28, 2.897, 13.045], [9.932, 1.533, 7.665], [7.783, 3.547, 11.884], [9.841, 10.067, 10.958], [4.049, 6.366, 12.307], [4.771, 2.489, 9.187], [4.783, 0.809, 14.709], [4.895, 4.798, 10.269], [3.667, 1.329, 8.811], [3.105, 6.665, 9.95], [2.744, 3.464, 5.737], [8.448, 7.494, 6.963], [9.81, 6.89, 14.12], [1.968, 1.984, 12.774], [3.612, 7.319, 6.693], [3.078, 4.332, 13.789], [7.721, 10.218, 6.225], [0.664, 5.128, 6.044], [2.115, 6.365, 8.742], [6.062, 6.389, 8.432], [8.624, 2.462, 12.724], [2.249, 4.91, 6.285], [8.604, 1.15, 8.518], [9.87, 1.815, 6.061], [3.733, 3.044, 11.522], [0.016, 8.766, 10.253], [8.893, 6.603, 10.505], [9.361, 3.34, 5.723], [0.924, 1.578, 5.596], [7.606, 2.42, 8.333], [9.434, 7.773, 8.241], [8.337, 8.736, 5.923], [9.984, 7.348, 9.664], [4.711, 6.505, 7.572], [6.345, 2.854, 11.388], [7.852, 10.403, 7.837], [8.928, 9.623, 12.19], [9.651, 4.77, 6.467], [9.295, 4.494, 8.04], [0.658, 6.259, 9.367], [6.132, 10.405, 5.879], [3.072, 6.178, 5.637], [7.583, 4.933, 12.689], [4.128, 8.732, 6.107], [7.008, 7.414, 7.657], [8.808, 6.131, 6.133], [6.715, 4.896, 8.421], [2.352, 7.602, 7.703], [5.448, 1.559, 15.995], [8.712, 0.802, 5.481], [1.422, 5.494, 12.068], [2.51, 1.845, 7.792], [9.075, 0.622, 9.949], [8.143, 10.003, 15.19], [0.499, 5.462, 15.887], [8.603, 1.675, 23.445], [3.083, 6.866, 19.4], [8.473, 10.296, 19.389], [4.234, 3.461, 17.82], [5.827, 10.262, 14.016], [8.573, 3.426, 21.491], [9.192, 4.2, 17.569], [1.846, 1.567, 19.418], [0.918, 8.661, 23.519], [4.462, 8.634, 19.884], [6.732, 3.029, 18.485], [1.338, 3.385, 17.762], [4.727, 5.163, 21.975], [8.606, 8.667, 23.455], [8.57, 10.414, 21.499], [1.909, 5.134, 19.551], [5.847, 3.416, 21.679], [3.357, 1.667, 23.457], [8.576, 6.925, 21.49], [4.393, 1.628, 19.808], [0.603, 6.919, 21.69], [2.907, 3.373, 19.331], [0.794, 8.244, 15.86], [9.769, 5.238, 19.838], [3.358, 8.658, 23.445], [7.317, 6.916, 23.071], [6.804, 0.186, 18.392], [9.983, 5.171, 21.976], [6.971, 6.938, 17.784], [4.412, 5.161, 19.838], [7.311, 3.421, 23.071], [3.324, 6.896, 21.497], [8.339, 6.904, 19.379], [2.981, 10.362, 19.407], [9.983, 8.666, 21.988], [3.317, 10.42, 21.5], [3.318, 3.407, 21.491], [3.356, 5.154, 23.451], [9.984, 1.668, 21.983], [0.916, 1.669, 23.514], [0.914, 5.169, 23.509], [7.314, 10.418, 23.079], [5.782, 8.678, 18.27], [9.615, 6.97, 17.776], [0.595, 3.418, 21.693], [2.068, 10.414, 23.089], [6.168, 8.664, 23.503], [0.596, 10.416, 21.705], [8.438, 3.61, 19.302], [5.689, 5.118, 18.147], [6.162, 5.167, 23.5], [9.671, 10.236, 17.798], [8.604, 5.175, 23.442], [0.472, 5.242, 18.018], [5.411, 1.62, 17.99], [4.277, 10.236, 17.893], [9.438, 1.726, 19.531], [2.066, 6.91, 23.082], [0.478, 8.572, 18.033], [1.903, 8.642, 19.584], [4.726, 1.668, 21.981], [9.764, 8.632, 19.817], [6.164, 1.674, 23.504], [6.232, 4.807, 16.256], [4.446, 6.971, 17.871], [4.734, 8.662, 21.978], [0.473, 1.397, 17.731], [5.842, 10.417, 21.695], [7.256, 8.611, 19.677], [2.067, 3.414, 23.08], [5.849, 6.913, 21.68], [7.177, 5.231, 19.595], [5.228, 3.466, 15.421], [2.188, 6.805, 14.261], [0.858, 2.72, 8.645], [5.745, 8.995, 16.255], [4.477, 2.18, 13.848], [9.529, 0.803, 13.982], [8.145, 7.232, 12.489], [8.104, 5.974, 15.838], [1.706, 10.24, 17.587], [0.162, 1.789, 15.852], [3.395, 0.051, 14.959], [6.961, 7.73, 14.442], [0.394, 4.563, 10.916], [1.758, 6.92, 17.812], [3.221, 8.658, 15.981], [0.9, 3.541, 15.705]]}, "structure_after_r2SCAN": {"cell_angstrom": [10.5, 10.5, 29.0], "elements": "Si Si Si O Si O Si O O O O Si Si Si Si O O Si O Si Si O O Si O Si O O Si O O Si O Si O Si Si O Si Si Si O O O O O O O O Si O O O O Si O O O O O O O O O O O O O O O O O O Hf Hf O O O O O O O O O Hf O O O O O O O O Hf O O O Hf O Hf O O Hf O Hf Hf Hf O O O Hf O O Hf Hf O O Hf O O Hf Hf O O O Hf Hf O O Hf Hf O Hf O O O O Hf Hf O O Hf O O Li O Li O O La La La O O O O Li O La Li", "tags": "1011110001110111010111011010011010000100011100000101010010010000010101112111121121112221222121112212112211222222221122221121211112112121121212211111111111111111", "positions_angstrom": [[2.624, 5.673, 13.006], [4.583, 10.281, 6.406], [4.428, 6.252, 10.718], [0.593, 0.36, 11.561], [6.689, 9.143, 14.973], [8.421, 3.85, 10.349], [7.96, 3.932, 8.792], [3.571, 0.845, 5.648], [2.392, 4.998, 7.91], [0.942, 2.756, 10.371], [5.712, 7.01, 9.967], [0.603, 6.684, 14.987], [2.43, 1.911, 6.165], [1.624, 1.565, 11.149], [5.011, 3.26, 10.592], [2.828, 0.902, 10.154], [4.439, 0.126, 8.009], [3.292, 2.84, 13.024], [9.932, 1.533, 7.665], [7.768, 3.559, 11.879], [9.834, 10.046, 10.952], [4.034, 6.317, 12.304], [4.771, 2.489, 9.187], [4.723, 0.68, 14.653], [4.869, 4.797, 10.228], [3.667, 1.329, 8.811], [3.101, 6.682, 9.948], [2.744, 3.464, 5.737], [8.448, 7.494, 6.963], [9.772, 6.741, 14.09], [1.981, 1.937, 12.747], [3.612, 7.319, 6.693], [3.117, 4.262, 13.796], [7.721, 10.218, 6.225], [0.664, 5.128, 6.044], [2.115, 6.365, 8.742], [6.062, 6.389, 8.432], [8.606, 2.492, 12.738], [2.249, 4.91, 6.285], [8.604, 1.15, 8.518], [9.87, 1.815, 6.061], [3.732, 3.048, 11.509], [-0.005, 8.724, 10.279], [8.857, 6.572, 10.471], [9.361, 3.34, 5.723], [0.924, 1.578, 5.596], [7.606, 2.42, 8.333], [9.434, 7.773, 8.241], [8.337, 8.736, 5.923], [9.968, 7.318, 9.661], [4.711, 6.505, 7.572], [6.339, 2.866, 11.373], [7.852, 10.403, 7.837], [8.894, 9.618, 12.172], [9.651, 4.77, 6.467], [9.295, 4.494, 8.04], [0.654, 6.25, 9.358], [6.132, 10.405, 5.879], [3.072, 6.178, 5.637], [7.545, 4.944, 12.67], [4.128, 8.732, 6.107], [7.008, 7.414, 7.657], [8.808, 6.131, 6.133], [6.715, 4.896, 8.421], [2.352, 7.602, 7.703], [5.363, 1.404, 15.965], [8.712, 0.802, 5.481], [1.456, 5.37, 12.036], [2.51, 1.845, 7.792], [9.081, 0.604, 9.94], [8.063, 9.932, 15.191], [0.438, 5.301, 15.866], [8.456, 1.514, 23.417], [2.967, 6.71, 19.372], [8.347, 10.138, 19.368], [4.112, 3.297, 17.78], [5.774, 10.129, 13.974], [8.426, 3.264, 21.463], [9.076, 4.027, 17.536], [1.719, 1.406, 19.393], [0.771, 8.5, 23.491], [4.336, 8.483, 19.854], [6.615, 2.864, 18.458], [1.234, 3.231, 17.746], [4.58, 5.002, 21.947], [8.459, 8.506, 23.427], [8.423, 10.253, 21.471], [1.79, 4.972, 19.545], [5.7, 3.255, 21.651], [3.21, 1.506, 23.429], [8.429, 6.764, 21.462], [4.263, 1.469, 19.775], [0.456, 6.758, 21.662], [2.791, 3.216, 19.298], [0.721, 8.077, 15.86], [9.643, 5.076, 19.806], [3.211, 8.497, 23.417], [7.17, 6.755, 23.044], [6.674, 0.038, 18.402], [9.836, 5.01, 21.948], [6.854, 6.764, 17.75], [4.291, 5.001, 19.797], [7.164, 3.259, 23.043], [3.177, 6.735, 21.469], [8.218, 6.74, 19.34], [2.861, 10.204, 19.379], [9.836, 8.505, 21.96], [3.17, 10.259, 21.472], [3.171, 3.246, 21.464], [3.209, 4.993, 23.423], [9.836, 1.507, 21.956], [0.769, 1.508, 23.486], [0.766, 5.008, 23.481], [7.167, 10.257, 23.051], [5.67, 8.52, 18.245], [9.5, 6.805, 17.736], [0.448, 3.257, 21.665], [1.921, 10.253, 23.061], [6.02, 8.503, 23.475], [0.449, 10.255, 21.677], [8.312, 3.445, 19.27], [5.581, 4.969, 18.112], [6.015, 5.006, 23.473], [9.561, 10.084, 17.794], [8.456, 5.014, 23.414], [0.367, 5.085, 18.013], [5.292, 1.467, 17.96], [4.156, 10.075, 17.854], [9.316, 1.567, 19.526], [1.919, 6.749, 23.054], [0.358, 8.414, 18.018], [1.776, 8.491, 19.563], [4.579, 1.507, 21.953], [9.632, 8.461, 19.789], [6.017, 1.512, 23.476], [6.144, 4.626, 16.232], [4.325, 6.835, 17.836], [4.587, 8.501, 21.951], [0.36, 1.233, 17.731], [5.695, 10.256, 21.667], [7.136, 8.445, 19.637], [1.92, 3.253, 23.052], [5.702, 6.752, 21.652], [7.055, 5.066, 19.565], [5.165, 3.306, 15.393], [2.137, 6.683, 14.257], [0.854, 2.672, 8.639], [5.678, 8.884, 16.233], [4.477, 2.066, 13.793], [9.429, 0.769, 13.99], [8.14, 7.237, 12.472], [8.033, 5.761, 15.788], [1.593, 10.079, 17.559], [0.094, 1.644, 15.847], [3.322, -0.062, 14.86], [6.943, 7.624, 14.443], [0.372, 4.474, 10.927], [1.633, 6.755, 17.82], [3.108, 8.583, 15.969], [0.861, 3.384, 15.761]]}, "run_times": ["melt and quench of 2 cells with the learned potential PET-MAD, 64 runs (160 atoms): 3,018 to 5,734 s each on 4 vCPUs (AMD EPYC, Intel Xeon).", "r²SCAN relaxation, 128 runs (160 atoms): 147 to 932 s each on 16 vCPUs (AMD EPYC, Intel Xeon).", "HSE06 single point, 4 runs (160 atoms): 391 to 880 s each on 16 vCPUs (AMD EPYC, Intel Xeon)."]}